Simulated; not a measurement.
{"material": "amorphous SiO₂/largely crystalline HfO₂ with an oxide layer of 50% Dy and 50% Y", "family": "dipole layers between amorphous silica and largely crystalline hafnia", "design": {"dopant": "Dy", "codopant": "Y", "share": 50}, "added_cations_1e14_per_cm2": {"Dy": 3.63, "Y": 3.63}, "method": "Learned potentials made this structure. NEP89 quenched the two films, and PET-MAD relaxed them, and then, with every mass set to 25 u, melted the middle of the stack at 5000 K, held it at 3200 K for 4.5 ps, cooled it to 1400 K in 9 ps and then to 100 K, and relaxed it. r²SCAN in our DFT code at 500 eV (PAW, Γ point, dipole correction) then relaxed it for up to 12 steps, towards 0.12 eV/Å. Atoms tagged 0 stayed where the potentials put them, and those tagged 2 moved as one body. The undoped stacks' and crystalline oxides' values were calculated beforehand in our DFT code, with the same PAW files. A threshold shift is the vacuum step of a blank, which is the same stack with a layer of HfO₂, less this stack's. The learned potential is poor for open 4f shells, so it melted Y in place of Dy, and only the DFT relaxation tells the two apart. There Dy is trivalent, with its 4f electrons held in the core, so their levels are left out of the gap.", "check_against_measurements": "This method missed its check: for six elements, differences between mean shifts were 0.32 V off, where 0.25 was allowed and predicting no change gives 0.44. That supports a large change's direction, and not its size. The other quantities are unchecked. Measured with Dy alone, in other stacks: about −0.25 V from a 1 nm cap, of which an unknown share reached the interface (Van Elshocht et al., Journal of Vacuum Science and Technology B 27, 209, 2009). Measured with Y alone, in other stacks: −0.14 V for 0.1 nm of its oxide, and −0.22 V for 0.7 nm (Zheng et al., IEEE Transactions on Electron Devices, 2022).", "limits": "There is no silicon channel, gate metal or fixed charge, and the layer was put at the interface by hand. The potentials have no explicit long-range electrostatics. PET-MAD's energies favour large dipoles more than r²SCAN's do, so it probably exaggerates differences between layers. The slab's free faces can set its gap. The melt's height is fixed by an assumed volume for each oxide, which the added thickness mostly repeats.", "note": "This is one small glass. Its step scatters from glass to glass by 0.6 to 1.2 V, depending on the layer, so only the mean of many is a prediction. A state's shares are as our DFT code divides it among the atoms, and another division would give other shares.", "caution": "Some of these results are doubtful; see the notes after them.", "zero_of_the_shifts": "The blank only adds HfO₂ to HfO₂, which should shift nothing, yet its vacuum step lies 0.26 ± 0.05 V from that of the stack with no layer, for an unknown cause. So the zero of these shifts is unsure by about that much, and those from the blank were mostly more negative than the measured ones.", "threshold_shift_of_all_cells_V": {"mean": -0.301, "standard_error": 0.07, "cells": 128, "mean_from_the_stack_with_no_layer": -0.036}, "r2SCAN": {"vacuum_step_hafnia_less_silica_eV": -0.894, "slab_gap_eV": 3.997, "highest_filled_state_shares": {"O": 0.95, "Si": 0.0, "Hf": 0.05, "Dy": 0.0, "Y": 0.0}, "lowest_empty_state_shares": {"O": 0.58, "Si": 0.03, "Hf": 0.29, "Dy": 0.04, "Y": 0.06}, "threshold_shift_V": -1.105, "largest_force_left_eV_per_angstrom": 0.125, "dopants": {"Dy": {"effective_coordination_number": 4.47, "oxygen_bond_angstrom": 2.213, "share_of_its_oxygens_on_Si": 0.43, "share_of_its_oxygens_on_Hf": 0.43}, "Y": {"effective_coordination_number": 5.62, "oxygen_bond_angstrom": 2.285, "share_of_its_oxygens_on_Si": 0.27, "share_of_its_oxygens_on_Hf": 0.82}}, "Si_O_Si_bridges": 42, "oxygens_on_one_Si": 12, "O_O_bonds": 0}, "HSE06_on_that_structure": {"vacuum_step_hafnia_less_silica_eV": -0.978, "slab_gap_eV": 5.026}, "structure_from_the_learned_potentials": {"cell_angstrom": [10.5, 10.5, 29.0], "elements": "O O O O Si O O Si O O O Si O O Si O O Si O O O O O O O O O O Si O Si O Si O O Si O Si O O O O Si O Si O O Si O O Si Si Si O O Si O O O O O Si Si O Si Si O Si Si Si O O O O O O O O O O O Hf Hf O Hf Hf O O O O O O O O O O O O O Hf O Hf O Hf O O O Hf O O O O Hf O O O O O Hf O Hf O Hf Hf Hf Hf Hf Hf Hf Hf O O O Hf Hf O O Hf O O O Hf O Hf Dy O O Y O O O O Dy Y O O O Y O O Dy Y O Dy", "tags": "10111101010011110011001101001001100010001001010101010111000000010100100111211111222121211122212122222212121112221111221211211111212212222222111211111111111111111111", "positions_angstrom": [[1.495, 4.664, 10.455], [8.316, 8.392, 5.323], [3.01, 5.629, 12.407], [1.178, 1.975, 9.752], [4.686, 2.279, 14.265], [9.279, 8.338, 14.523], [6.318, 6.711, 5.144], [4.044, 5.022, 13.53], [1.421, 1.264, 5.398], [3.94, 1.212, 15.207], [6.534, 1.057, 5.823], [5.37, 5.598, 5.836], [1.279, 9.684, 9.304], [3.858, 5.562, 9.812], [7.32, 9.003, 10.924], [7.734, 7.661, 11.698], [9.181, 1.003, 5.464], [1.27, 0.757, 8.695], [7.08, 10.244, 11.981], [7.211, 2.458, 11.995], [0.269, 9.429, 5.599], [5.67, 9.144, 5.631], [7.918, 6.971, 16.204], [3.197, 7.664, 8.41], [2.613, 5.385, 7.439], [7.131, 5.765, 18.462], [7.86, 4.992, 8.0], [8.038, 2.604, 7.181], [2.58, 5.81, 10.842], [3.978, 0.631, 5.599], [2.709, 4.539, 6.055], [9.125, 6.21, 9.929], [2.522, 8.605, 9.545], [3.137, 3.019, 6.352], [5.168, 0.045, 7.896], [8.206, 8.943, 8.223], [9.648, 3.675, 9.776], [0.126, 0.5, 5.982], [1.202, 4.577, 5.463], [2.591, 0.856, 7.768], [0.386, 2.901, 12.073], [9.595, 8.329, 7.644], [6.825, 8.054, 5.906], [3.608, 9.746, 9.958], [2.78, 1.459, 6.267], [5.528, 1.04, 10.338], [8.992, 4.563, 5.661], [7.855, 8.364, 15.278], [10.44, 6.802, 5.67], [3.561, 3.38, 13.722], [10.389, 5.257, 6.143], [0.552, 3.294, 10.535], [3.793, 6.082, 8.28], [10.335, 7.055, 12.27], [8.533, 5.324, 12.415], [6.29, 1.177, 11.764], [3.939, 5.173, 5.167], [8.042, 10.459, 7.658], [7.034, 8.044, 7.534], [0.086, 0.824, 7.594], [4.993, 6.322, 7.236], [9.786, 8.22, 6.029], [7.77, 4.099, 6.651], [5.994, 8.976, 9.989], [9.235, 4.966, 8.87], [5.058, 10.214, 9.476], [6.305, 4.276, 5.992], [5.329, 0.082, 6.273], [8.987, 6.604, 11.497], [7.97, 1.132, 6.546], [10.423, 5.112, 7.778], [2.084, 7.41, 10.656], [3.297, 1.888, 18.155], [4.055, 5.734, 14.974], [5.714, 7.071, 23.802], [6.448, 8.428, 14.568], [4.224, 3.754, 20.13], [8.289, 4.483, 14.93], [7.433, 1.047, 19.191], [1.757, 7.372, 19.796], [8.476, 1.82, 22.039], [1.756, 8.816, 23.428], [4.343, 0.068, 22.329], [7.778, 3.342, 17.255], [9.59, 3.57, 22.328], [5.694, 5.278, 19.716], [5.755, 5.314, 21.846], [10.08, 2.254, 17.972], [9.863, 1.726, 15.242], [7.36, 8.411, 18.832], [8.156, 7.066, 23.854], [2.904, 0.067, 23.852], [3.227, 5.318, 22.04], [4.44, 10.357, 20.241], [0.463, 7.069, 23.8], [9.625, 3.861, 20.233], [5.714, 3.567, 23.803], [0.506, 8.816, 21.843], [2.904, 3.567, 23.856], [1.756, 5.317, 23.428], [8.155, 0.067, 23.852], [7.008, 8.816, 23.429], [9.689, 6.983, 20.06], [1.756, 1.815, 23.428], [4.55, 6.95, 20.179], [0.504, 5.318, 21.842], [10.024, 0.212, 19.991], [3.371, 10.49, 16.908], [9.861, 5.294, 17.887], [3.227, 1.819, 22.039], [8.478, 8.817, 22.039], [8.476, 5.318, 22.038], [7.237, 4.032, 13.215], [2.047, 5.45, 17.951], [1.394, 0.42, 17.187], [8.059, 9.757, 16.209], [8.155, 3.569, 23.856], [5.754, 1.809, 21.846], [0.575, 5.314, 19.539], [0.504, 1.808, 21.844], [3.147, 3.855, 18.439], [1.517, 3.4, 19.547], [7.007, 1.816, 23.43], [3.449, 8.613, 19.751], [8.686, 7.016, 18.192], [0.311, 8.808, 19.682], [1.025, 1.372, 19.129], [9.624, 3.371, 16.274], [4.341, 3.569, 22.332], [8.364, 2.83, 19.119], [2.904, 7.067, 23.853], [5.755, 8.815, 21.846], [3.251, 9.125, 15.434], [9.593, 0.068, 22.327], [7.007, 5.317, 23.43], [3.227, 8.817, 22.039], [0.464, 3.569, 23.798], [4.342, 7.069, 22.329], [5.714, 0.068, 23.802], [0.463, 0.068, 23.8], [5.326, 0.192, 17.58], [7.124, 10.068, 17.953], [10.116, 8.507, 17.792], [9.593, 7.068, 22.327], [4.748, 9.586, 13.95], [3.53, 8.751, 12.611], [3.53, 8.595, 17.808], [1.094, 2.223, 13.916], [5.972, 3.114, 14.77], [4.824, 4.826, 17.809], [0.519, 4.175, 15.076], [1.02, 10.487, 13.945], [1.54, 8.516, 13.084], [6.554, 4.962, 16.437], [5.167, 1.254, 13.004], [1.934, 10.048, 19.582], [1.259, 7.214, 14.864], [10.358, 10.078, 15.775], [6.7, 3.522, 19.888], [5.555, 4.996, 12.918], [9.99, 6.091, 14.321], [5.273, 1.694, 19.578], [8.477, 9.165, 9.803], [2.792, 6.993, 16.319]]}, "structure_after_r2SCAN": {"cell_angstrom": [10.5, 10.5, 29.0], "elements": "O O O O Si O O Si O O O Si O O Si O O Si O O O O O O O O O O Si O Si O Si O O Si O Si O O O O Si O Si O O Si O O Si Si Si O O Si O O O O O Si Si O Si Si O Si Si Si O O O O O O O O O O O Hf Hf O Hf Hf O O O O O O O O O O O O O Hf O Hf O Hf O O O Hf O O O O Hf O O O O O Hf O Hf O Hf Hf Hf Hf Hf Hf Hf Hf O O O Hf Hf O O Hf O O O Hf O Hf Dy O O Y O O O O Dy Y O O O Y O O Dy Y O Dy", "tags": "10111101010011110011001101001001100010001001010101010111000000010100100111211111222121211122212122222212121112221111221211211111212212222222111211111111111111111111", "positions_angstrom": [[1.411, 4.58, 10.45], [8.316, 8.392, 5.323], [2.826, 5.697, 12.352], [1.154, 1.95, 9.762], [4.252, 2.096, 14.0], [8.756, 7.746, 14.585], [6.318, 6.711, 5.144], [3.828, 4.853, 13.331], [1.421, 1.264, 5.398], [3.287, 1.103, 14.85], [6.534, 1.057, 5.823], [5.37, 5.598, 5.836], [1.234, 9.674, 9.26], [3.787, 5.529, 9.804], [7.208, 8.872, 10.898], [7.657, 7.529, 11.631], [9.181, 1.003, 5.464], [1.27, 0.757, 8.695], [6.932, 10.068, 12.0], [7.102, 2.252, 12.018], [0.269, 9.429, 5.599], [5.67, 9.144, 5.631], [6.936, 6.662, 16.061], [3.211, 7.661, 8.414], [2.613, 5.385, 7.439], [6.392, 5.346, 18.276], [7.86, 4.992, 8.0], [8.038, 2.604, 7.181], [2.451, 5.78, 10.762], [3.978, 0.631, 5.599], [2.709, 4.539, 6.055], [9.138, 6.196, 9.917], [2.452, 8.58, 9.535], [3.137, 3.019, 6.352], [5.168, 0.045, 7.896], [8.206, 8.943, 8.223], [9.588, 3.633, 9.738], [0.126, 0.5, 5.982], [1.202, 4.577, 5.463], [2.591, 0.856, 7.768], [0.213, 2.79, 12.053], [9.595, 8.329, 7.644], [6.825, 8.054, 5.906], [3.54, 9.736, 9.899], [2.78, 1.459, 6.267], [5.512, 0.937, 10.284], [8.992, 4.563, 5.661], [7.184, 7.872, 14.965], [10.44, 6.802, 5.67], [3.277, 3.257, 13.341], [10.389, 5.257, 6.143], [0.463, 3.229, 10.538], [3.793, 6.082, 8.28], [10.207, 6.845, 12.334], [8.352, 5.134, 12.29], [6.161, 1.0, 11.754], [3.939, 5.173, 5.167], [8.042, 10.459, 7.658], [7.034, 8.044, 7.534], [0.086, 0.824, 7.594], [4.993, 6.322, 7.236], [9.786, 8.22, 6.029], [7.77, 4.099, 6.651], [5.888, 8.845, 9.959], [9.235, 4.966, 8.87], [5.007, 10.127, 9.44], [6.305, 4.276, 5.992], [5.329, 0.082, 6.273], [8.888, 6.468, 11.491], [7.97, 1.132, 6.546], [10.423, 5.112, 7.778], [1.906, 7.328, 10.518], [2.643, 1.536, 17.798], [3.88, 5.412, 14.846], [4.917, 6.71, 23.498], [6.001, 7.839, 13.92], [3.444, 3.376, 19.825], [7.866, 4.299, 14.803], [6.667, 0.612, 18.862], [0.922, 7.044, 19.432], [7.68, 1.459, 21.735], [0.96, 8.456, 23.124], [3.546, -0.293, 22.025], [7.111, 2.981, 16.999], [8.793, 3.209, 22.024], [4.889, 4.911, 19.444], [4.958, 4.954, 21.542], [9.334, 1.807, 17.726], [9.174, 1.408, 14.947], [6.39, 8.024, 18.532], [7.359, 6.705, 23.55], [2.107, -0.293, 23.548], [2.43, 4.957, 21.736], [3.623, 10.007, 19.937], [-0.334, 6.709, 23.496], [8.85, 3.492, 19.914], [4.917, 3.206, 23.499], [-0.291, 8.455, 21.539], [2.107, 3.206, 23.552], [0.959, 4.956, 23.124], [7.358, -0.294, 23.548], [6.212, 8.456, 23.125], [8.879, 6.652, 19.787], [0.96, 1.455, 23.124], [3.717, 6.59, 19.862], [-0.292, 4.957, 21.538], [9.205, -0.115, 19.768], [2.683, 10.177, 16.524], [9.131, 5.056, 17.576], [2.43, 1.458, 21.735], [7.682, 8.456, 21.735], [7.679, 4.958, 21.734], [6.969, 3.914, 13.054], [1.32, 5.101, 17.713], [0.708, 0.034, 16.916], [7.166, 9.383, 15.726], [7.358, 3.208, 23.552], [4.958, 1.449, 21.542], [-0.187, 4.996, 19.226], [-0.293, 1.448, 21.54], [2.388, 3.465, 18.145], [0.76, 3.041, 19.238], [6.21, 1.455, 23.126], [2.648, 8.288, 19.468], [7.821, 6.68, 17.974], [-0.52, 8.479, 19.423], [0.232, 1.016, 18.962], [8.984, 3.001, 16.073], [3.544, 3.208, 22.028], [7.582, 2.411, 18.854], [2.107, 6.706, 23.549], [4.958, 8.455, 21.542], [2.898, 8.812, 15.061], [8.796, -0.292, 22.023], [6.21, 4.957, 23.126], [2.43, 8.457, 21.735], [-0.333, 3.209, 23.494], [3.545, 6.709, 22.025], [4.917, -0.292, 23.498], [-0.334, -0.293, 23.496], [4.62, -0.166, 17.222], [6.406, 9.649, 17.591], [9.029, 8.392, 17.613], [8.796, 6.708, 22.023], [4.505, 9.363, 13.724], [3.192, 8.814, 12.346], [2.751, 8.337, 17.52], [0.63, 1.827, 13.876], [5.529, 2.905, 14.578], [3.998, 4.61, 17.516], [0.103, 3.695, 15.084], [0.477, 10.101, 13.951], [1.396, 8.257, 13.218], [5.836, 4.625, 16.179], [4.925, 1.04, 12.87], [1.111, 9.702, 19.35], [1.009, 6.765, 14.87], [9.566, 9.777, 15.59], [5.89, 3.114, 19.535], [5.313, 4.848, 12.672], [9.766, 5.72, 14.266], [4.535, 1.287, 19.241], [8.38, 9.145, 9.813], [2.497, 6.48, 16.307]]}, "notes_on_the_results": {"known_limit": "Where our DFT code holds a lanthanide's 4f shell in the core, it uses pslibrary's PAW files with an added f projector. That projector was set by agreement with VASP, so a repeat in VASP isn't wholly independent. "}, "run_times": ["melt and quench of 2 cells with the learned potential PET-MAD, 64 runs (164 atoms): 2,441 to 5,552 s each on 4 vCPUs (AMD EPYC, Intel Xeon).", "r²SCAN relaxation in our DFT code, 128 runs (164 atoms): 108 to 2,228 s each on 16 vCPUs (AMD EPYC, Intel Xeon).", "HSE06 single point in our DFT code, 4 runs (164 atoms): 458 to 1,429 s each on 16 vCPUs (AMD EPYC, Intel Xeon)."]}